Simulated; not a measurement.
{"material": "amorphous SiO₂/largely crystalline HfO₂ with an oxide layer of Li", "family": "dipole layers between amorphous silica and largely crystalline hafnia", "design": {"dopant": "Li", "codopant": null, "share": 50}, "added_cations_1e14_per_cm2": {"Li": 7.26}, "method": "Learned potentials made this structure. NEP89 quenched the two films, and PET-MAD relaxed them, and then, with every mass set to 25 u, melted the middle of the stack at 5000 K, held it at 3200 K for 4.5 ps, cooled it to 1400 K in 9 ps and then to 100 K, and relaxed it. r²SCAN at 500 eV (PAW, Γ point, dipole correction) then relaxed it for up to 12 steps, towards 0.12 eV/Å. Atoms tagged 0 stayed where the potentials put them, and those tagged 2 moved as one body. The undoped stacks' and crystalline oxides' values were calculated beforehand in the DFT code, with the same PAW files. A threshold shift is the vacuum step of a blank, which is the same stack with a layer of HfO₂, less this stack's.", "check_against_measurements": "This method missed its check: for six elements, differences between mean shifts were 0.32 V off, where 0.25 was allowed and predicting no change gives 0.44. That supports a large change's direction, and not its size. The other quantities are unchecked. No measured shift was compared for Li.", "limits": "There is no silicon channel, gate metal or fixed charge, and the layer was put at the interface by hand. The potentials have no explicit long-range electrostatics. PET-MAD's energies favour large dipoles more than r²SCAN's do, so it probably exaggerates differences between layers. The slab's free faces can set its gap. The melt's height is fixed by an assumed volume for each oxide, which the added thickness mostly repeats.", "note": "This is one small glass. Its step scatters from glass to glass by 0.6 to 1.2 V, depending on the layer, so only the mean of many is a prediction. A state's shares are as the DFT code divides it among the atoms, and another division would give other shares.", "zero_of_the_shifts": "The blank only adds HfO₂ to HfO₂, which should shift nothing, yet its vacuum step lies 0.26 ± 0.05 V from that of the stack with no layer, for an unknown cause. So the zero of these shifts is unsure by about that much, and those from the blank were mostly more negative than the measured ones.", "threshold_shift_of_all_cells_V": {"mean": -0.852, "standard_error": 0.079, "cells": 126, "mean_from_the_stack_with_no_layer": -0.586}, "r2SCAN": {"vacuum_step_hafnia_less_silica_eV": -0.121, "slab_gap_eV": 4.502, "highest_filled_state_shares": {"Si": 0.0, "O": 0.95, "Hf": 0.05, "Li": 0.0}, "lowest_empty_state_shares": {"Si": 0.21, "O": 0.66, "Hf": 0.1, "Li": 0.03}, "threshold_shift_V": -0.73, "largest_force_left_eV_per_angstrom": 0.104, "dopants": {"Li": {"effective_coordination_number": 3.09, "oxygen_bond_angstrom": 1.946, "share_of_its_oxygens_on_Si": 0.55, "share_of_its_oxygens_on_Hf": 0.6}}, "Si_O_Si_bridges": 43, "oxygens_on_one_Si": 10, "O_O_bonds": 0}, "structure_from_the_learned_potentials": {"cell_angstrom": [10.5, 10.5, 27.0], "elements": "Si O Si O O O O O O Si O O O O Si Si O Si O Si O O O O Si O Si Si O O Si O O Si Si Si O O O Si O Si O O O Si Si Si Si O O O O O O O O O O O Si Si O O Si O O Si O O O O O O O Hf Hf O O Hf O O O Hf O O Hf O Hf O O Hf O Hf O O Hf Hf O O Hf O O Hf O O O O Hf Hf Hf O O O O O Hf O Hf O O O O O O O O Hf Hf O O O Hf Hf Hf O O O O O O Hf Hf O Li O O O Li Li O Li Li Li Li Li", "tags": "000101000011010100011110011110011111011001010010000110010001110111100011112121111121212121212111112212112121222211122122222112111221221212221222111111111111", "positions_angstrom": [[9.522, 5.212, 6.3], [1.116, 10.161, 7.51], [8.882, 2.516, 6.293], [2.402, 10.069, 11.858], [2.77, 6.05, 5.467], [8.3, 3.015, 12.215], [8.828, 3.955, 5.516], [6.67, 3.954, 8.866], [2.35, 8.626, 5.585], [1.227, 9.735, 5.921], [1.447, 0.114, 14.303], [9.753, 5.195, 12.405], [7.623, 1.512, 6.026], [4.493, 8.23, 9.993], [9.323, 7.994, 6.24], [3.381, 4.424, 9.031], [2.025, 3.406, 5.205], [4.542, 7.228, 8.75], [2.175, 1.933, 7.256], [3.232, 0.514, 10.847], [8.25, 1.01, 10.556], [0.814, 1.811, 9.437], [2.778, 2.026, 11.222], [5.944, 7.46, 7.932], [6.15, 8.318, 6.552], [4.785, 0.127, 10.988], [10.403, 7.252, 14.819], [10.065, 7.913, 9.517], [2.832, 0.223, 9.294], [8.635, 5.38, 7.667], [1.447, 2.0, 5.798], [6.898, 9.297, 10.221], [6.135, 2.393, 10.834], [8.973, 6.649, 12.202], [9.462, 3.879, 11.529], [1.507, 2.792, 10.567], [1.71, 0.561, 5.078], [4.253, 3.1, 9.229], [7.461, 6.459, 12.553], [3.375, 7.465, 6.036], [9.518, 6.581, 5.457], [7.363, 1.764, 11.711], [7.717, 8.217, 6.132], [4.248, 5.757, 9.381], [3.365, 7.484, 7.661], [2.111, 4.739, 6.181], [2.589, 9.879, 13.501], [8.258, 4.146, 8.643], [6.875, 0.624, 7.192], [3.033, 4.495, 7.477], [9.944, 7.774, 7.746], [6.939, 1.036, 13.03], [0.359, 3.07, 11.632], [5.924, 9.937, 6.644], [8.842, 2.826, 7.891], [9.567, 9.429, 9.794], [4.935, 7.755, 5.58], [0.576, 4.932, 6.68], [10.242, 9.147, 5.551], [1.11, 7.739, 9.812], [8.159, 10.177, 9.668], [5.789, 2.68, 9.303], [5.98, 1.523, 8.184], [9.2, 7.064, 10.615], [5.46, 9.13, 10.985], [9.061, 4.266, 10.02], [9.793, 7.558, 13.327], [1.67, 0.915, 8.408], [10.326, 1.927, 5.921], [8.086, 10.448, 8.037], [2.05, 4.198, 9.929], [2.52, 8.225, 13.476], [8.365, 3.536, 17.972], [6.689, 6.389, 16.337], [1.332, 4.718, 21.918], [1.251, 10.395, 16.317], [8.338, 6.164, 20.388], [5.704, 8.737, 15.728], [1.204, 8.979, 17.963], [9.904, 7.847, 17.711], [10.228, 4.087, 16.285], [1.354, 1.135, 18.24], [6.58, 2.328, 19.912], [10.106, 2.469, 17.748], [1.326, 2.275, 21.855], [3.072, 9.103, 16.161], [3.081, 3.571, 21.494], [3.204, 6.663, 16.176], [6.582, 3.578, 21.498], [1.335, 3.637, 18.077], [4.835, 9.969, 21.914], [2.94, 2.42, 17.823], [10.079, 7.57, 19.897], [2.993, 7.925, 17.822], [8.38, 1.11, 18.314], [1.302, 6.419, 18.083], [4.742, 10.452, 16.45], [4.142, 7.917, 14.646], [6.585, 10.298, 20.101], [8.338, 9.976, 21.912], [6.734, 2.218, 17.81], [3.085, 5.042, 20.102], [0.949, 6.014, 14.797], [6.536, 7.871, 17.702], [10.082, 10.297, 20.091], [7.951, 4.276, 14.816], [3.08, 2.321, 19.907], [9.363, 6.668, 15.988], [4.836, 0.912, 20.392], [10.085, 8.824, 21.48], [1.333, 0.909, 20.38], [10.074, 2.324, 19.901], [3.018, 1.132, 16.312], [6.082, 3.881, 16.887], [8.249, 8.926, 17.523], [8.334, 2.282, 21.864], [4.836, 6.16, 20.391], [4.801, 6.414, 18.181], [3.087, 8.823, 21.485], [6.596, 7.576, 19.906], [3.089, 7.569, 19.902], [3.087, 10.294, 20.094], [4.829, 4.721, 21.922], [5.423, 8.486, 12.442], [4.823, 9.095, 18.054], [1.335, 7.528, 21.85], [4.807, 1.388, 18.216], [1.502, 5.091, 16.58], [8.206, 4.98, 16.603], [8.345, 7.532, 21.863], [6.584, 5.048, 20.109], [4.987, 6.098, 14.364], [8.333, 0.916, 20.386], [1.334, 6.155, 20.384], [4.882, 5.375, 16.344], [4.828, 2.278, 21.868], [6.504, 0.977, 16.227], [4.84, 7.528, 21.861], [8.334, 4.726, 21.919], [10.084, 5.042, 20.098], [8.381, 6.439, 18.308], [6.59, 8.826, 21.49], [10.081, 3.572, 21.49], [1.336, 9.969, 21.905], [9.845, 4.427, 14.36], [10.123, 1.066, 16.308], [3.281, 4.031, 16.514], [0.218, 8.589, 15.709], [1.906, 8.118, 11.501], [5.721, 6.652, 12.48], [4.103, 10.148, 14.118], [6.993, 5.786, 14.209], [8.382, 0.115, 16.671], [5.914, 10.131, 13.526], [7.424, 2.495, 14.293], [1.611, 8.075, 8.158]]}, "structure_after_r2SCAN": {"cell_angstrom": [10.5, 10.5, 27.0], "elements": "Si O Si O O O O O O Si O O O O Si Si O Si O Si O O O O Si O Si Si O O Si O O Si Si Si O O O Si O Si O O O Si Si Si Si O O O O O O O O O O O Si Si O O Si O O Si O O O O O O O Hf Hf O O Hf O O O Hf O O Hf O Hf O O Hf O Hf O O Hf Hf O O Hf O O Hf O O O O Hf Hf Hf O O O O O Hf O Hf O O O O O O O O Hf Hf O O O Hf Hf Hf O O O O O O Hf Hf O Li O O O Li Li O Li Li Li Li Li", "tags": "000101000011010100011110011110011111011001010010000110010001110111100011112121111121212121212111112212112121222211122122222112111221221212221222111111111111", "positions_angstrom": [[9.522, 5.212, 6.3], [1.116, 10.161, 7.51], [8.882, 2.516, 6.293], [2.278, 10.104, 11.708], [2.77, 6.05, 5.467], [8.364, 2.906, 12.212], [8.828, 3.955, 5.516], [6.67, 3.954, 8.866], [2.35, 8.626, 5.585], [1.227, 9.735, 5.921], [1.232, 0.181, 14.083], [9.614, 5.181, 12.363], [7.623, 1.512, 6.026], [4.426, 8.305, 9.922], [9.323, 7.994, 6.24], [3.398, 4.434, 9.024], [2.025, 3.406, 5.205], [4.542, 7.228, 8.75], [2.175, 1.933, 7.256], [3.226, 0.534, 10.82], [8.238, 0.959, 10.54], [0.841, 1.806, 9.455], [2.82, 2.054, 11.185], [5.944, 7.46, 7.932], [6.15, 8.318, 6.552], [4.769, 0.142, 10.958], [10.197, 7.293, 14.595], [10.136, 7.906, 9.419], [2.85, 0.191, 9.249], [8.635, 5.38, 7.667], [1.447, 2.0, 5.798], [6.87, 9.265, 10.216], [6.162, 2.39, 10.837], [8.86, 6.621, 11.992], [9.458, 3.83, 11.511], [1.531, 2.817, 10.564], [1.71, 0.561, 5.078], [4.269, 3.111, 9.225], [7.322, 6.43, 12.247], [3.375, 7.465, 6.036], [9.518, 6.581, 5.457], [7.372, 1.707, 11.709], [7.717, 8.217, 6.132], [4.269, 5.766, 9.397], [3.365, 7.484, 7.661], [2.111, 4.739, 6.181], [2.418, 9.946, 13.36], [8.258, 4.146, 8.643], [6.875, 0.624, 7.192], [3.033, 4.495, 7.477], [9.944, 7.774, 7.746], [6.882, 0.944, 12.982], [0.403, 3.115, 11.64], [5.924, 9.937, 6.644], [8.842, 2.826, 7.891], [9.562, 9.385, 9.799], [4.935, 7.755, 5.58], [0.576, 4.932, 6.68], [10.242, 9.147, 5.551], [1.171, 7.823, 9.794], [8.158, 10.125, 9.661], [5.804, 2.677, 9.311], [5.98, 1.523, 8.184], [9.251, 6.96, 10.431], [5.421, 9.145, 10.961], [9.079, 4.206, 10.005], [9.624, 7.606, 13.085], [1.67, 0.915, 8.408], [10.326, 1.927, 5.921], [8.086, 10.448, 8.037], [2.064, 4.215, 9.916], [2.342, 8.29, 13.33], [8.131, 3.588, 17.748], [6.451, 6.456, 16.082], [1.096, 4.772, 21.652], [1.022, 10.456, 16.098], [8.101, 6.217, 20.122], [5.533, 8.842, 15.458], [0.978, 9.036, 17.722], [9.681, 7.899, 17.456], [9.975, 4.143, 16.04], [1.124, 1.195, 17.973], [6.344, 2.381, 19.646], [9.866, 2.52, 17.489], [1.089, 2.328, 21.589], [2.859, 9.18, 15.918], [2.844, 3.624, 21.228], [3.036, 6.733, 15.907], [6.346, 3.631, 21.232], [1.097, 3.689, 17.812], [4.599, 10.023, 21.648], [2.712, 2.488, 17.565], [9.842, 7.624, 19.631], [2.78, 7.978, 17.557], [8.138, 1.157, 18.036], [1.074, 6.473, 17.801], [4.496, 10.531, 16.207], [4.02, 7.951, 14.389], [6.349, 10.351, 19.835], [8.102, 10.029, 21.646], [6.499, 2.275, 17.568], [2.849, 5.095, 19.836], [0.775, 6.093, 14.578], [6.323, 7.926, 17.451], [9.845, 10.35, 19.825], [7.606, 4.228, 14.653], [2.844, 2.374, 19.641], [9.122, 6.705, 15.714], [4.599, 0.966, 20.126], [9.849, 8.878, 21.214], [1.096, 0.962, 20.114], [9.837, 2.378, 19.635], [2.782, 1.209, 16.057], [5.828, 3.959, 16.745], [8.031, 8.981, 17.259], [8.097, 2.336, 21.598], [4.599, 6.214, 20.125], [4.567, 6.466, 17.926], [2.85, 8.876, 21.219], [6.359, 7.629, 19.64], [2.852, 7.622, 19.636], [2.851, 10.347, 19.828], [4.593, 4.775, 21.656], [5.299, 8.452, 12.393], [4.608, 9.144, 17.787], [1.098, 7.581, 21.584], [4.575, 1.425, 17.948], [1.275, 5.134, 16.322], [7.959, 5.033, 16.388], [8.108, 7.585, 21.597], [6.348, 5.102, 19.843], [4.807, 6.112, 14.086], [8.097, 0.97, 20.12], [1.098, 6.209, 20.118], [4.661, 5.418, 16.09], [4.592, 2.332, 21.602], [6.252, 1.103, 15.911], [4.604, 7.582, 21.595], [8.098, 4.779, 21.653], [9.847, 5.096, 19.832], [8.147, 6.5, 18.043], [6.354, 8.879, 21.224], [9.844, 3.625, 21.224], [1.1, 10.023, 21.639], [9.463, 4.271, 14.198], [9.885, 1.12, 16.046], [3.055, 4.089, 16.266], [-0.007, 8.637, 15.473], [1.565, 8.115, 11.595], [5.542, 6.58, 12.258], [3.936, 10.242, 13.917], [6.79, 5.736, 13.925], [8.168, 0.17, 16.398], [5.937, 10.036, 13.641], [6.99, 2.31, 14.39], [2.292, 8.786, 8.805]]}, "run_times": ["melt and quench of 2 cells with the learned potential PET-MAD, 64 runs (156 atoms): 1,979 to 5,468 s each on 4 vCPUs (AMD EPYC, Intel Xeon).", "r²SCAN relaxation, 126 runs (156 atoms): 79 to 797 s each on 16 vCPUs (AMD EPYC, Intel Xeon).", "HSE06 single point, 4 runs (156 atoms): 360 to 636 s each on 16 vCPUs (AMD EPYC, Intel Xeon)."]}